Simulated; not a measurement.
{"formula": "CaMnF6", "space_group": "C2/m", "property": "phonon spectrum", "method": {"name": "harmonic phonons by finite displacements in r²SCAN+U", "program": "Our DFT code for the forces and phonopy 4.13 for the interpolation, with our own scripts for the force constants and sums", "known_error": "In our tests of r²SCAN, 11 of 136 crystals with a measured structure had an imaginary mode, and in 7 crystals whose lowest mode was at 20i to 73i cm⁻¹, VASP's lay within 9 cm⁻¹ of it."}, "notes": ["The force constants are from frozen waves at 8 distinct wavevectors, on a superlattice that is at least 10 Å across.", "Its magnetic state has less symmetry than its space group, as has any distortion that comes with it, which can split modes, and where it makes two kinds of one named point, the softer is listed.", "The LO–TO splitting is from Born charges and ε∞ found by perturbation theory in our DFT code with PBEsol+U, on the crystal as relaxed in PBEsol+U, with a U of 3.9 eV on Mn, so the longitudinal modes and the highest frequency are less sure than the rest.", "The optical frequencies at Γ are without the shift of the longitudinal modes.", "The zone's boundary is listed only where a wave doubles the cell.", "The dispersion's lines are in the reciprocal axes of the conventional cell, and run from Γ up to the wave that doubles the primitive cell. A point with * is interpolated, which is least sure for the lowest branches, and can make a real mode imaginary. At ζ = 0 the longitudinal modes have their shift for that direction. The moments make some equivalent directions unlike. Each line is only one of those, and its indices don't say which.", "A negative frequency is an imaginary one.", "Wavevectors q are in the reciprocal axes of the conventional cell.", "The remaining notes are on the crystal's structure and ground state.", "In our tests on five chlorides and bromides, the gap in r²SCAN with a U was up to 1.5 eV too narrow. We have tested no fluoride, whose gap may be several eV too narrow.", "r²SCAN+U can choose the wrong magnetic order, or give one to a crystal that really has none."], "caution": "Some of these results are doubtful; see the notes after them.", "structure": {"cell": {"a": 9.417, "b": 5.731, "c": 5.469, "beta": 124.72}, "sites": [["Ca", "2a", 0, 0, 0], ["Mn", "2d", 0, 0.5, 0.5], ["F", "4i", 0.2798, 0, 0.3948], ["F", "8j", 0.0558, 0.2771, 0.7746]], "relaxed_in": "r²SCAN+U (U = 1.7 eV on Mn)", "starting_structure": "a calculated one from the Alexandria database"}, "values": {"has_imaginary_modes": true, "most_imaginary_frequency_cm-1": -38, "most_imaginary_at": "Γ", "highest_frequency_cm-1": 710, "optical_frequencies_at_gamma_cm-1": [-38, 92, 136, 184, 188, 200, 219, 246, 246, 280, 293, 304, 349, 352, 361, 526, 531, 599, 605, 605, 642], "highest_longitudinal_frequency_at_gamma_cm-1": 707, "frequencies_at_zone_boundary_cm-1": {"q = (1, 0, 0)": [-37, 39, 46, 82, 86, 123, 179, 186, 209, 213, 245, 256, 273, 283, 297, 354, 361, 368, 529, 567, 621, 621, 637, 639], "q = (0, 0, 1/2)": [28, 55, 61, 103, 113, 129, 197, 199, 228, 229, 234, 267, 281, 288, 323, 326, 342, 351, 525, 530, 603, 614, 646, 707], "q = (1, 0, 1/2)": [30, 63, 72, 104, 106, 130, 203, 206, 219, 224, 230, 269, 275, 293, 327, 333, 335, 354, 527, 532, 603, 612, 645, 701], "q = (1/2, 1/2, 0)": [34, 57, 74, 104, 109, 129, 204, 210, 220, 222, 232, 257, 280, 309, 316, 333, 341, 344, 524, 533, 604, 609, 646, 710], "q = (1/2, 1/2, 1/2)": [47, 48, 69, 79, 92, 124, 179, 183, 206, 215, 247, 254, 266, 283, 304, 353, 357, 371, 527, 578, 610, 612, 637, 637]}, "dispersion_cm-1": {"(ζ, 0, 0)": {"ζ = 0": [-38, 0, 0, 0, 92, 136, 188, 197, 201, 224, 245, 276, 280, 293, 304, 349, 357, 371, 526, 531, 604, 605, 642, 700], "ζ = 1/4*": [-38, 34, 41, 61, 90, 126, 190, 201, 206, 228, 249, 268, 281, 290, 310, 349, 352, 368, 530, 533, 609, 609, 644, 696], "ζ = 1/2*": [-38, 51, 61, 86, 89, 122, 193, 204, 217, 234, 243, 254, 282, 284, 316, 338, 356, 370, 534, 539, 616, 617, 646, 682], "ζ = 3/4*": [-38, 48, 56, 85, 86, 127, 190, 196, 208, 218, 242, 256, 277, 283, 302, 354, 355, 370, 531, 554, 620, 622, 642, 656], "ζ = 1": [-37, 39, 46, 82, 86, 123, 179, 186, 209, 213, 245, 256, 273, 283, 297, 354, 361, 368, 529, 567, 621, 621, 637, 639]}, "(0, ζ, 0)": {"ζ = 0": [-38, 0, 0, 0, 92, 136, 184, 199, 201, 219, 246, 280, 287, 293, 304, 352, 356, 363, 526, 531, 599, 605, 642, 706], "ζ = 1/4*": [-15, 31, 46, 68, 95, 129, 183, 204, 211, 215, 245, 268, 288, 294, 304, 343, 351, 354, 527, 529, 601, 606, 642, 705], "ζ = 1/2*": [33, 49, 67, 101, 105, 118, 180, 209, 209, 232, 239, 243, 283, 291, 303, 335, 340, 357, 527, 529, 604, 617, 640, 692], "ζ = 3/4*": [-12, 46, 79, 80, 94, 118, 179, 199, 211, 213, 244, 253, 279, 280, 298, 349, 355, 361, 528, 544, 615, 630, 636, 659], "ζ = 1": [-37, 39, 46, 82, 86, 123, 179, 186, 209, 213, 245, 256, 273, 283, 297, 354, 361, 368, 529, 567, 621, 621, 637, 639]}, "(0, 0, ζ)": {"ζ = 0": [-38, 0, 0, 0, 92, 136, 188, 193, 200, 228, 245, 274, 280, 293, 304, 349, 360, 367, 526, 531, 599, 605, 642, 703], "ζ = 1/8*": [-33, 31, 38, 41, 89, 131, 192, 195, 200, 228, 245, 273, 281, 292, 304, 347, 358, 365, 526, 531, 600, 607, 643, 703], "ζ = 1/4*": [-12, 50, 61, 77, 89, 124, 198, 199, 204, 226, 244, 272, 283, 290, 307, 339, 354, 359, 526, 530, 601, 610, 645, 705], "ζ = 3/8*": [25, 54, 64, 98, 103, 126, 197, 200, 217, 227, 240, 269, 282, 288, 316, 331, 348, 353, 525, 530, 602, 613, 646, 707], "ζ = 1/2": [28, 55, 61, 103, 113, 129, 197, 199, 228, 229, 234, 267, 281, 288, 323, 326, 342, 351, 525, 530, 603, 614, 646, 707]}}, "density_of_states": {"bin_width_cm-1": 40, "percent_of_modes": [2, 10, 9, 3, 5, 12, 11, 9, 10, 3, 0, 0, 0, 8, 0, 9, 5, 2], "percent_imaginary": 0.9}, "mean_frequency_cm-1": null, "zero_point_energy_meV_per_atom": null, "vibrational_entropy_J_per_K_mol_atoms": null, "isochoric_heat_capacity_J_per_K_mol_atoms": null}, "ground_state": {"method": "r²SCAN+U", "program": "our DFT code", "energy_above_hull_meV_per_atom": 6, "magnetic_order": "antiferromagnetic", "kind_of_order_is_decided_in_this_method": false}, "notes_on_the_results": {"notes": ["There are imaginary modes at 2 of the 8 wavevectors that were calculated. The lowest calculated mode is 38i cm⁻¹ at Γ. It has 100% of its kinetic energy on F. F moves furthest. So the crystal would distort at 0 K, unless zero-point motion prevents it. Heat can make such a structure stable, which harmonic phonons can't show.", "The sums over the modes don't count as values, since they need every mode to be real. With every imaginary mode, which is 0.9% of all, taken as a real one of the same size, the sums over the zone give a mean frequency of 305 cm⁻¹, a zero-point energy of 56.8 meV per atom, and at 298 K an entropy of 24.9 and a heat capacity of 20.2 J/(K·mol of atoms). The lowest gap in the spectrum runs from 136 to 179 cm⁻¹.", "The forces are those of its calculated antiferromagnetic order at 0 K.", "The remaining notes are on the crystal's structure and ground state.", "The crystal's relaxation moved far from the starting structure.", "The crystal lies 6 meV per atom above another structure of this formula, one from the Materials Project in space group R-3.", "The magnetic order is undecided, since the lowest states are too close to rank with confidence.", "The gap depends on the order: in r²SCAN+U and on the same k-points, another state, with a net moment of 3.0 μB per formula unit, has a gap that is 0.08 eV narrower."]}, "run_times": {"this_property": ["Our DFT code, r²SCAN+U single point, 124 runs (spin-polarised): from 8 s (16 atoms, 48 k-points) to 31 s (32 atoms, 24 k-points) on 16 vCPUs (Intel Xeon), summing to 39 min.", "Our DFT code, PBEsol+U single point (16 atoms, 36 k-points, spin-polarised): 11 s on 4 vCPUs (Intel Xeon).", "Our DFT code, PBEsol+U single point (16 atoms, 168 k-points, spin-polarised): 13 s on 16 vCPUs (Intel Xeon).", "Our DFT code, PBEsol+U relaxation (16 atoms, 36 k-points, spin-polarised, 8 steps): 16 s on 16 vCPUs (Intel Xeon).", "Our DFT code, PBEsol+U single point with band energies, 2 runs (16 atoms, 168 k-points, spin-polarised): 22 s (bands at 68 k-points) and 36 s (bands at 155 k-points) on 16 vCPUs (Intel Xeon).", "Our DFT code, PBEsol+U DFPT permittivity and Born charges with their ground state (16 atoms, 36 k-points, further k-points of its own for the field's response, spin-polarised): 36 s on 16 vCPUs (Intel Xeon).", "phonopy, phonon spectrum and thermal properties from given force constants (8 atoms): 4 s on 4 vCPUs (AMD EPYC).", "phonopy, phonon density of states from given force constants (8 atoms): 3 s on 4 vCPUs (AMD EPYC).", "phonopy, phonon dispersion from given force constants (8 atoms): 2 s on 4 vCPUs (AMD EPYC).", "Together these used 11 vCPU-hours."]}}